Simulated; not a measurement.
{"formula": "Hf2Ta3Ge4", "space_group": "P2_1/c", "property": "relaxed structure and formation energy", "method": {"name": "r²SCAN", "program": "dft", "known_error": "On alloys and other crystals with few anions or none in our tests, it missed measured formation enthalpies by 0.05 eV per atom and volumes by 1.5% on average. Its competing phases and elements may have used any of our builds. Put on one zero, their energies agreed within 0.13 meV per atom in nine of ten, but about one magnetic run in fifty ended in another state."}, "notes": ["A learned potential took the relaxation's first steps, and DFT finished it. No distortion of lower symmetry was looked for, except any that an order of spins or orbitals brings, so the crystal may be unstable against one.", "The values with spin–orbit coupling rest on a further run, with no atom moved. All the others leave it out.", "The hull is built from a list of measured and predicted phases of these elements, in the same method. Most of those were relaxed by a learned potential and then loosely by DFT, which in a few left the potential's cell as it was.", "In our tests the cohesive energies of 22 transition metals missed by 0.4 eV per atom on average, and a compound carries its elements' errors in proportion.", "The states at the Fermi level are averaged over about 0.1 eV.", "A label such as Ta1 counts that element's sites, in the structure's order.", "The formation energy is relative to hcp Hf, bcc Ta and diamond Ge."], "values": {"formation_energy_eV_per_atom": -0.59, "energy_above_hull_meV_per_atom": 0, "cohesive_energy_eV_per_atom": 6.38, "band_gap_eV": 0.0, "states_at_fermi_level_per_eV_per_atom": 0.32, "unenhanced_sommerfeld_coefficient_mJ_per_K2_per_mol_of_atoms": 0.76, "density_g_per_cm3": 12.8, "volume_Å3_per_atom": 17.16, "magnetic_order": "none", "formation_energy_with_spin_orbit_eV_per_atom": -0.594, "band_gap_with_spin_orbit_eV": 0.0, "states_at_fermi_level_with_spin_orbit_per_eV_per_atom": 0.34, "dimensions_of_bonding": 3, "is_polar": false, "nearest_neighbours_Å": {"Ge–Ge": 2.57, "Ta–Ge": 2.57, "Hf–Ge": 2.75}, "neighbours": {"Hf": "7 Ge at 2.75 to 3.01 Å, 8 Ta at 3.19 to 3.74 Å and 3 Hf (1 at 3.36 and 2 at 3.59 Å)", "Ta1": "6 Ge (2 at 2.68, 2 at 2.70 and 2 at 2.75 Å), 4 Ta (2 at 3.01 and 2 at 3.04 Å) and 4 Hf (2 at 3.28 and 2 at 3.31 Å)", "Ta2": "6 Ge at 2.57 to 2.74 Å, 4 Ta (1 at 3.01, 1 at 3.04 and 2 at 3.57 Å) and 6 Hf at 3.19 to 3.74 Å", "Ge1": "1 Ge at 2.57 Å, 5 Ta at 2.58 to 2.70 Å and 3 Hf (1 at 2.79, 1 at 2.81 and 1 at 3.01 Å)", "Ge2": "4 Ta at 2.57 to 2.75 Å, 1 Ge at 2.72 Å and 4 Hf (1 at 2.75, 2 at 2.86 and 1 at 3.00 Å)"}, "lowest_mixture_of_other_formulas": [{"formula": "Hf4TaGe4", "space_group": "Pnma", "share_of_atoms": 0.5, "formation_energy_eV_per_atom": -0.731, "structure_is_by_analogy": true}, {"formula": "Ta5Ge3", "space_group": "I4/mcm", "share_of_atoms": 0.444, "formation_energy_eV_per_atom": -0.418, "structure_is_from": "our own calculations"}, {"formula": "Ge", "share_of_atoms": 0.056}], "energy_above_that_mixture_meV_per_atom": -39}, "structure": {"cell": {"a": 6.95, "b": 6.939, "c": 6.824, "beta": 110.16}, "sites": [["Hf", "4e", 0.3157, 0.1688, 0.4495], ["Ta", "2a", 0, 0, 0], ["Ta", "4e", 0.25, 0.6745, 0.2561], ["Ge", "4e", 0.0139, 0.1326, 0.6356], ["Ge", "4e", 0.4203, 0.5331, 0.6535]], "relaxed_in": "r²SCAN", "before_relaxation": {"source": "a calculated one from the Alexandria database", "space_group": "P2_1/c", "cell": {"a": 6.995, "b": 6.986, "c": 6.86, "beta": 110.19}, "sites": [["Hf", "4e", 0.3159, 0.1685, 0.4502], ["Ta", "2a", 0, 0, 0], ["Ta", "4e", 0.2501, 0.6742, 0.2561], ["Ge", "4e", 0.0149, 0.1335, 0.6365], ["Ge", "4e", 0.4198, 0.5328, 0.6537]]}}, "notes_on_the_results": {"notes": ["Another structure of this formula, one built by analogy with a form of U₂Ta₃Ge₄, in space group Pnma, lies 2 meV per atom below the crystal, which counts as a tie, and has nearly the same volume.", "The relaxed crystal is itself among the listed phases, one from Alexandria.", "No lower state came from starting with parallel or opposed spins."]}, "run_times": {"relaxation_and_ground_state": ["The learned potential PET-MAD, first guess at the structure, which DFT may not use (18 atoms): 11 s on 4 vCPUs (AMD EPYC).", "r²SCAN single point, 9 runs (18 atoms): from 15 s (5×5×5 k-mesh, light settings) to 2.2 min (280 k-points) on 4 vCPUs, summing to 9.3 min.", "r²SCAN single point, 4 runs (spin-polarised, light settings): from 16 s (18 atoms, 5×5×5 k-mesh) to 90 s (36 atoms, 75 k-points) on 16 vCPUs, summing to 2.9 min.", "r²SCAN relaxation (18 atoms, 150 k-points, 5 steps): 19 s on 16 vCPUs (AMD EPYC).", "r²SCAN single point with band energies (18 atoms, 150 k-points, bands at 234 k-points): 2.3 min on 4 vCPUs (Intel Xeon 6975P-C).", "r²SCAN single point with density of states (18 atoms, 72 k-points, 576-point k-mesh for the density of states): 5 s on one H100 GPU.", "r²SCAN+SOC single point with density of states (18 atoms, 72 k-points, 576-point k-mesh for the density of states): 1.8 min on 16 vCPUs (AMD EPYC).", "Together these used 2.1 vCPU-hours and 5 s of an H100."]}}